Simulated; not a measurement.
{"formula": "ScPd4Ga", "space_group": "C2/m", "property": "electric field gradients and quadrupole couplings", "method": {"name": "r²SCAN", "program": "our DFT code", "known_error": "In our tests on 74 crystals, 83 quadrupole couplings of various elements lay typically 10% from the measured ones, and within 25% four times in five, though small ones can be far off."}, "notes": ["The gradients are for atoms at rest. Vzz is the tensor's principal value of largest size. A coupling is the size of eQVzz/h, for the isotope's tabulated quadrupole moment Q (Stone, IAEA, INDC(NDS)-0833, 2021). A site's number counts its element's sites in the structure's order."], "caution": "Some of these results are doubtful; see the notes after them.", "structure": {"cell": {"a": 9.594, "b": 3.486, "c": 5.865, "beta": 108.6}, "sites": [["Sc", "2a", 0, 0, 0], ["Pd", "4i", 0.3368, 0, 0.1804], ["Pd", "4i", 0.3487, 0, 0.6617], ["Ga", "2c", 0, 0, 0.5]], "relaxed_in": "r²SCAN", "starting_structure": "a calculated one from the Alexandria database"}, "values": {"sites": {"Sc": {"Vzz_1e21_V_per_m2": 0.97, "asymmetry": 0.77, "isotope": "45Sc", "quadrupole_coupling_size_MHz": 5.13, "highest_NQR_line_MHz": 1.03}, "Pd1": {"Vzz_1e21_V_per_m2": -3.25, "asymmetry": 0.01, "isotope": "105Pd", "quadrupole_coupling_size_MHz": 51.9, "highest_NQR_line_MHz": 15.6}, "Pd2": {"Vzz_1e21_V_per_m2": -6.17, "asymmetry": 0.29, "isotope": "105Pd", "quadrupole_coupling_size_MHz": 98.5, "highest_NQR_line_MHz": 29.1}, "Ga": {"Vzz_1e21_V_per_m2": 1.44, "asymmetry": 0.78, "Vzz_axis": "at 63° to its shortest bond (to Pd)", "isotope": "69Ga", "quadrupole_coupling_size_MHz": 5.97, "highest_NQR_line_MHz": 3.27}}}, "ground_state": {"method": "r²SCAN", "program": "our DFT code", "energy_above_hull_meV_per_atom": 78, "magnetic_order": "none"}, "notes_on_the_results": {"notes": ["By Löwdin's projections, Ga's p orbital along the axis of Vzz holds 0.81 electrons, and the two across it 0.77 each on average. These counts move charge from anions to cations, so they compare only between sites with like neighbours, and to about 0.03 electron. In our tests an imbalance of under 0.2 electron followed the gradient poorly.", "The gradient at Pd1 and Pd2 is what is left of large parts that cancel. In our repeats of gradients over 0.3 × 10²¹ V/m² that passed our other checks, our DFT code's and VASP's sizes differed by over a quarter at 3 of 36 sites of Pd and 12 of 55 of Pt.", "At Sc, Pd1 and Pd2, a coarser mesh of k-points may change the gradient by up to a quarter, or by 0.04 × 10²¹ V/m² where it is small."]}, "run_times": {"this_property": ["Our DFT code, r²SCAN single point with electric field gradients, 2 runs (6 atoms): 14 s (2,112 k-points) and 35 s (4,500 k-points) on 16 vCPUs (AMD EPYC).", "Our DFT code, r²SCAN single point (6 atoms, 972 k-points): 42 s on 4 vCPUs (AMD EPYC).", "Together these used 16 vCPU-minutes."]}}